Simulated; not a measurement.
{"formula": "BaCuTeO6", "space_group": "P312", "property": "electronic permittivity and Born charges", "method": {"name": "HSE06 perturbation theory, with the ions held, on the structure from r²SCAN, in its magnetic order and averaged over that order's domains", "program": "dft", "known_error": "In our tests of HSE06 on 15 magnetic insulators, beside four in which it gave no value or didn't finish, the electronic permittivity was typically 6% from the measured one, and no crystal's mean error was much over 10%, except in two compounds of Eu, whose values were 20 and 51% too high."}, "notes": ["The indices and the reflectance, at normal incidence, hold well below the gap and above the vibrations, and the polarisability is by Clausius and Mossotti's relation. A single permittivity is a mean over directions, and the single index and the reflectance follow from the mean electronic permittivity. The principal indices are listed lowest first, and the birefringence is their spread.", "Tensors have x along a and y in the plane of a and b, and a Born tensor is that of the atom at its site's listed position, with a row for each direction of the field.", "The structure's stability wasn't tested in HSE06.", "The values leave out spin–orbit coupling.", "The remaining notes are on the crystal's structure and ground state.", "r²SCAN can choose the wrong magnetic order, or give one to a crystal that really has none."], "caution": "Some of these results are doubtful; see the notes after them.", "values": {"electronic_permittivity": 5.72, "refractive_index": 2.39, "principal_refractive_indices": [1.882, 2.61, 2.61], "birefringence": 0.728, "reflectance_below_the_gap": 0.168, "electronic_polarisability_Å3_per_formula_unit": 19.3, "electronic_permittivity_tensor": [[6.81, 0, 0], [0, 6.81, 0], [0, 0, 3.54]], "born_charges_e": [{"site": "Ba", "mean": 3.1, "tensor": [[2.57, 0, 0], [0, 2.57, 0], [0, 0, 4.15]]}, {"site": "Cu", "mean": 1.68, "tensor": [[2.05, 0, 0], [0, 2.05, 0], [0, 0, 0.95]]}, {"site": "Te", "mean": 5.53, "tensor": [[7.8, 0, 0], [0, 7.8, 0], [0, 0, 0.99]]}, {"site": "O", "mean": -1.72, "tensor": [[-1.38, 0.7, 0.28], [0.01, -2.76, -0.39], [0.44, -0.17, -1.02]]}]}, "structure": {"cell": {"a": 5.13, "c": 5.817}, "sites": [["Ba", "1a", 0, 0, 0], ["Cu", "1d", "1/3", "2/3", 0.5], ["Te", "1f", "2/3", "1/3", 0.5], ["O", "6l", 0.386, 0.0019, 0.688]], "relaxed_in": "r²SCAN", "starting_structure": "a calculated one from the Alexandria database"}, "ground_state": {"method": "r²SCAN", "program": "dft", "energy_above_hull_meV_per_atom": 67, "magnetic_order": "antiferromagnetic"}, "notes_on_the_results": {"notes": ["Where the gap without exact exchange is narrow or closed, as it is here, HSE06's electronic permittivity can be far off.", "The remaining notes are on the crystal's structure and ground state.", "A distortion to a lower symmetry strains the crystal by up to 2.1% and shifts atoms by up to 0.09 Å, which is averaged out in the structure that is given.", "Without a U, the gap in r²SCAN of a compound with moments on an open d shell can be several times too narrow."]}, "run_times": {"this_property": ["HSE06 single point (18 atoms, 32 k-points, spin-polarised): 63 s on 16 vCPUs (Intel Xeon).", "HSE06 DFPT permittivity and Born charges with their ground state (18 atoms, 32 k-points, further k-points of its own for the field's response, spin-polarised): 5.2 min on 32 vCPUs (AMD EPYC).", "Together these used 3.1 vCPU-hours."]}}